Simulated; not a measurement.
{"formula": "LaInO3", "space_group": "Pnma", "property": "relaxed structure and ground state", "method": {"name": "rVV10", "program": "VASP 6.6.1", "in_general": "The crystal is relaxed with density functional theory in VASP, a plane-wave PAW code, using rVV10, a nonlocal van der Waals functional, with spin. DFT starts from a learned potential's guess (PET-MAD or PET-OMat) where that lies near the starting structure, and from the starting structure too where the guess goes far. A few collinear magnetic orders are tried wherever a moment survives, and the relaxation keeps the starting symmetry unless such an order lowers it. All this is at 0 K, for perfectly ordered crystals, without zero-point energy, spin–orbit coupling or a Hubbard U. VASP gives the energies, forces and stresses, and our own optimiser moves the atoms and the cell, with the stress corrected for the finite cutoff."}, "values": {"volume_Å3_per_atom": 14.62, "density_g_per_cm3": 6.85, "formation_energy_eV_per_atom": -2.694, "band_gap_eV": 2.58, "least_direct_gap_eV": 2.58, "magnetic_order": "none"}, "structure": {"cell": {"a": 6.042, "b": 8.348, "c": 5.798}, "sites": [["La", "4c", 0.056, 0.25, 0.4841], ["In", "4a", 0, 0, 0], ["O", "4c", 0.4507, 0.25, 0.6177], ["O", "8d", 0.1968, 0.5617, 0.6936]], "relaxed_in": "rVV10", "starting_structure": "a measured one from the Crystallography Open Database", "before_relaxation": {"space_group": "Pnma", "cell": {"a": 5.94, "b": 8.216, "c": 5.723}, "sites": [["La", "4c", 0.0551, 0.25, 0.4831], ["In", "4a", 0, 0, 0], ["O", "4c", 0.471, 0.25, 0.615], ["O", "8d", 0.209, 0.5623, 0.692]]}}, "measured": ["Measured at 295 K: a = 5.940 Å, b = 8.216 Å and c = 5.723 Å (Park et al., Acta Crystallographica C, 2003; COD 2013696). The relaxed volume is 4.7% larger. In the measured cell, the relaxed fractional coordinates put every atom within 0.13 Å of its measured place."], "notes_on_the_results": {"notes": ["Relaxed LaInO₃: space group Pnma, 20 atoms in the primitive cell, 14.62 Å³ per atom, 6.85 g/cm³", "Neighbours: La has 8 O at 2.39 to 3.00 Å [1 more O at 3.55 Å]. In has 6 O (2 at 2.20, 2 at 2.21 and 2 at 2.22 Å) [InO₆ octahedron]. O1 has 2 In at 2.22 Å and 2 La at 2.39 and 2.51 Å. O2 has 2 In at 2.20 and 2.21 Å and 3 La (1 at 2.42, 1 at 2.75 and 1 at 3.00 Å). The shortest La–In distance is 3.40 Å.", "Formation energy: −2.694 eV per atom, from double hcp La (space group P6_3/mmc), fcc In (space group Fm-3m, not its usual form) and O₂ molecules.", "Magnetism: no moments survive from a start with parallel spins.", "Band gap (rVV10): 2.58 eV, direct, at Γ."]}, "run_times": {"this_calculation": ["VASP, rVV10 single point, 2 runs (20 atoms): 2.6 min (24 k-points, spin-polarised, light settings) and 2.9 min (72 k-points) on 32 vCPUs (Intel Xeon).", "The learned potential PET-OMat, finite-difference Hessian to precondition DFT's relaxation (20 atoms): 9 s on 4 vCPUs (Intel Xeon).", "VASP, rVV10 relaxation (20 atoms, 24 k-points, 4 steps): 4.9 min on 32 vCPUs (Intel Xeon).", "VASP, rVV10 single point with band energies (20 atoms, 36 k-points, bands at 76 k-points): 6.3 min on 32 vCPUs (Intel Xeon).", "Together these used 9.0 vCPU-hours."]}}